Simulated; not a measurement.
{"formula": "Li2FeO2", "space_group": "C2/m", "property": "magnetic ground state among collinear orders", "method": {"name": "r²SCAN+U (U = 2.5 eV on Fe)", "program": "dft", "known_error": "On oxides and halides with a U in our tests, it told rightly whether a magnet has a net moment or is an antiferromagnet in 158 of 184, missed measured ordered moments by 0.3 μB on average, and gave an order to 10 of 11 that really have none. Its competing phases and elements may have used any of our builds. Put on one zero, their energies agreed within 0.13 meV per atom in nine of ten, but about one magnetic run in fifty ended in another state."}, "notes": ["The moments are spins alone, and a site's is that within a sphere whose radius is about 0.4 of its atom's shortest bond.", "In our tests on oxides, the gap in r²SCAN with a U missed measured ones by 0.5 eV on average, and was about as often too wide as too narrow."], "caution": "Some of these results are doubtful; see the notes after them.", "structure": {"cell": {"a": 5.232, "b": 3.299, "c": 5.192, "beta": 93.41}, "sites": [["Li", "4i", 0.3316, 0, 0.6348], ["Fe", "2a", 0, 0, 0], ["O", "4i", 0.3141, 0, 0.2465]], "relaxed_in": "r²SCAN+U (U = 2.5 eV on Fe)", "starting_structure": "a calculated one from the Materials Project"}, "values": {"magnetic_order": "antiferromagnetic", "kind_of_order_is_decided_in_this_method": true, "net_moment_μB_per_formula_unit": 0.0, "site_moments_μB": {"Fe": [3.37, -3.37], "O": [0.12, -0.12, 0.01, -0.01]}, "list_of_orders": [{"order": "the ground state's order (spins opposed in half of the Fe–Fe pairs at 3.10 Å and all at 5.19 Å)", "energy_meV_per_magnetic_atom": -1.4}, {"order": "spins opposed in half of the Fe–Fe pairs at 3.10 Å and half at 5.19 Å", "energy_meV_per_magnetic_atom": -1.3}, {"order": "spins opposed in none of the Fe–Fe pairs at 3.10 Å and all at 5.19 Å", "energy_meV_per_magnetic_atom": -1.0}, {"order": "spins opposed in all of the Fe–Fe pairs at 3.10 Å and all at 5.19 Å", "energy_meV_per_magnetic_atom": -0.9}, {"order": "parallel spins", "energy_meV_per_magnetic_atom": 0}]}, "ground_state": {"method": "r²SCAN+U", "program": "dft", "energy_above_hull_meV_per_atom": 66}, "notes_on_the_results": {"notes": ["By their coarse meshes of k-points, the list's energies can be several meV off.", "Another structure of this formula, one from the Materials Project in space group Immm, lies 57 meV per atom below the crystal.", "The lowest calculated mixture of competing phases rests on the fitted energy of Fe, with which that metal's compounds are usually off by 0.1 eV for each of its atoms, and seldom by over 0.3. Alloys and other metal-rich compounds of Fe are left out in r²SCAN+U, and one of them might lower the mixture.", "Spins are opposed in half of the Fe–Fe pairs at 3.09 Å and in none at 3.30 Å. The spins form (1 0 −1) layers 1.9 Å apart, two up and two down.", "This is the lowest state found from 11 collinear starts. The list's distances and energies, per Fe, are from rougher runs with fewer k-points, on the structure relaxed from parallel spins. With the two compared states relaxed and with the full k-points, this state lies 2.2 meV per Fe below parallel spins. The list leaves out further states, from −0.8 up.", "In its magnetic order, a distortion shifts atoms by up to 0.01 Å, which is averaged out in the structure that is given.", "The electrons with a U may settle in several states, and this is the lowest that a search found in this cell."]}}